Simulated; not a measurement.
{"formula": "MgBeS2", "space_group": "P-4m2", "property": "band gap", "method": {"name": "HSE06, without phonons or spin–orbit coupling, but for the values that name the coupling", "program": "dft", "known_error": "In our tests on crystals other than halides to which it gave 4 to 6 eV, HSE06 missed 14 measured band gaps by 0.4 eV on average, nearly always too narrow, and 28 edges of absorption by as much, either way."}, "values": {"band_gap_eV": 4.24, "gap_type": "direct", "valence_top_at": "Γ", "conduction_bottom_at": "Γ", "least_direct_gap_eV": 4.24, "band_gap_with_spin_orbit_eV": 4.21}, "structure": {"cell": {"a": 3.669, "c": 5.435}, "sites": [["Mg", "1a", 0, 0, 0], ["Be", "1c", 0.5, 0.5, 0.5], ["S", "2g", 0, 0.5, 0.2881]], "relaxed_in": "r²SCAN", "starting_structure": "a calculated one from the Alexandria database"}, "ground_state": {"method": "r²SCAN", "program": "dft", "energy_above_hull_meV_per_atom": 104, "band_gap_eV": 3.73, "magnetic_order": "none"}, "notes_on_the_results": {"notes": ["The gap with spin–orbit coupling is HSE06's, less the 0.03 eV that the coupling takes from the gap in r²SCAN on this structure."]}, "run_times": {"this_property": ["HSE06 single point (4 atoms, 64 k-points): 5 s on 16 vCPUs (AMD EPYC).", "r²SCAN+SOC single point with band energies (4 atoms, 108 k-points, with a search for the band edges over many further k-points): 14 s on 4 vCPUs (AMD EPYC).", "Together these used 2.3 vCPU-minutes.", "Of these, the runs added for a study of the band edges with spin–orbit coupling (methods run: r²SCAN+SOC) used 56 vCPU-seconds.", "A calculation may also rest on runs that weren't added for it."]}}